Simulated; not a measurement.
{"formula": "BiRuS", "space_group": "P2_1/c", "property": "lattice thermal conductivity", "of": {"temperature_K": 600}, "method": {"name": "the phonons' Boltzmann equation with three-phonon, four-phonon and isotope scattering, and wave-like tunnelling between branches, on forces from r²SCAN", "program": "The DFT code, phono3py 4.13 and FourPhonon 1.3, with our own scripts for the force constants", "known_error": "In our test of r²SCAN near 300 K on 44 crystals that are bonded in three dimensions, it lay typically 13% above single crystals' measured values and 50% above polycrystals', and one in ten was off by a factor of 2."}, "notes": ["The crystal is taken as perfectly ordered, and any mixing of its elements on one kind of site, as in a solid solution, would usually lower the conductivity, and greatly if their masses differ widely.", "The conductivity is a mean over directions, for the perfect lattice as it is at 0 K, whether or not that survives to this temperature.", "The force constants were fitted to the forces in 118 randomly displaced supercells, with Born charges found by perturbation theory with r²SCAN.", "The strongest bonds set the cubic forces' share, which says little of a loosely held atom.", "The carriers' medians are weighted by the heat that each mode carries, and that of the free path needn't be the product of the other two. These medians follow whichever modes still carry the heat, so more scattering can raise them.", "Branches are counted from the lowest at each wavevector.", "The phonons' mesh has 729 wavevectors, and a listed mode's share of the heat is that of all its equivalent wavevectors together. The modes nearest Γ also stand for the longer waves that the mesh misses, so their shares, and those of the lowest frequencies, depend on the mesh.", "Tunnelling between branches is in the conductivity, and is left out of the shares of the heat and of the medians.", "The grains' walls are taken to scatter every phonon.", "Wavevectors q are in the reciprocal axes of the conventional cell.", "The vibrations are calculated without spin–orbit coupling, which can shift them with such heavy atoms.", "The remaining notes are on the crystal's structure and ground state.", "Without spin–orbit coupling, the gap in r²SCAN of a compound of Pb, Bi or Po can be far wider than the real one, as it is in PbTe and Bi₂Te₃."], "values": {"conductivity_W_per_m_K": 7.4, "conductivity_by_axis_W_per_m_K": {"a": 7.8, "b": 7.0, "c": 7.6}, "principal_conductivities_W_per_m_K": [7.0, 7.2, 7.9], "isotopically_pure_conductivity_W_per_m_K": 7.4, "conductivity_in_100_nm_grains_W_per_m_K": 3.4, "frequency_below_which_heat_is_carried_in_100_nm_grains_cm-1": {"50%": 59, "90%": 106}, "percent_of_heat_by_the_lowest_three_branches_in_100_nm_grains": 80, "lattice_thermal_diffusivity_mm2_per_s": 3.6, "isochoric_heat_capacity_MJ_per_m3_K": 2.05, "heat_carriers": {"median_free_path_nm": 130, "median_speed_km_per_s": 2.7, "median_lifetime_ps": 40, "percent_of_heat_capacity_that_carries_half_the_heat": 0.49}, "frequency_below_which_heat_is_carried_cm-1": {"50%": 41, "90%": 79}, "percent_of_heat_by_frequency_cm-1": {"0 to 20": 7, "20 to 40": 38, "40 to 60": 29, "60 to 80": 17, "80 to 100": 4, "100 to 120": 2, "over 120": 3}, "percent_of_heat_by_branch": {"1": 36, "2": 24, "3": 29, "4": 2, "5": 1, "6": 1, "7 to 36": 6}, "modes_that_carry_the_most_heat": [{"branch": 3, "at": "q = (1/9, 0, −1/9)", "equivalent_wavevectors": 2, "frequency_cm-1": 33, "speed_km_per_s": 4.6, "lifetime_ps": 160, "percent_of_heat": 4.2}, {"branch": 3, "at": "q = (1/9, 0, 0)", "equivalent_wavevectors": 2, "frequency_cm-1": 31, "speed_km_per_s": 4.8, "lifetime_ps": 130, "percent_of_heat": 3.6}, {"branch": 3, "at": "q = (0, 0, 1/9)", "equivalent_wavevectors": 2, "frequency_cm-1": 31, "speed_km_per_s": 4.8, "lifetime_ps": 110, "percent_of_heat": 2.9}, {"branch": 3, "at": "q = (0, 1/9, 0)", "equivalent_wavevectors": 2, "frequency_cm-1": 31, "speed_km_per_s": 5.0, "lifetime_ps": 90, "percent_of_heat": 2.8}, {"branch": 3, "at": "q = (1/9, 1/9, 0)", "equivalent_wavevectors": 4, "frequency_cm-1": 41, "speed_km_per_s": 4.7, "lifetime_ps": 53, "percent_of_heat": 2.4}, {"branch": 3, "at": "q = (0, 1/9, 1/9)", "equivalent_wavevectors": 4, "frequency_cm-1": 41, "speed_km_per_s": 4.6, "lifetime_ps": 53, "percent_of_heat": 2.3}, {"branch": 1, "at": "q = (1/9, 0, 0)", "equivalent_wavevectors": 2, "frequency_cm-1": 17, "speed_km_per_s": 2.6, "lifetime_ps": 220, "percent_of_heat": 1.8}, {"branch": 1, "at": "q = (1/9, 1/9, −1/9)", "equivalent_wavevectors": 4, "frequency_cm-1": 25, "speed_km_per_s": 2.8, "lifetime_ps": 110, "percent_of_heat": 1.7}], "heat_capacity_weighted_anharmonic_linewidth_percent_of_frequency": 1.4, "cubic_forces_at_classical_thermal_displacements_percent_of_harmonic": 18, "four_phonon_percent_of_heat_carrying_phonons_scattering": 4, "tunnelling_percent_of_conductivity": 1}, "structure": {"cell": {"a": 6.388, "b": 6.267, "c": 6.367, "beta": 111.98}, "sites": [["Bi", "4e", 0.1489, 0.1317, 0.3689], ["Ru", "4e", 0.3056, 0.52, 0.3053], ["S", "4e", 0.3571, 0.6352, 0.6742]], "relaxed_in": "r²SCAN", "starting_structure": "a guess, made by putting other elements into another crystal's structure, and relaxing or resizing it with learned potentials"}, "ground_state": {"method": "r²SCAN", "program": "dft", "energy_above_hull_meV_per_atom": 0, "magnetic_order": "none"}, "notes_on_the_results": {"notes": ["The direction of the lowest principal value lies along b.", "The conductivity would be 4% higher without four-phonon scattering, and 1% lower in the relaxation-time approximation.", "Our own correction for the longest sound waves, which phono3py's mesh samples poorly, gives 16% of the conductivity.", "By the fitted force constants, the lowest optical mode at Γ is 77 cm⁻¹, with 92% of its kinetic energy on Bi; and the lowest mode of the waves that double the cell, at q = (1/2, 0, 0), is 60 cm⁻¹, moving the atoms mostly along c, with 65% of its kinetic energy on Bi and 25% on Ru. A mode can be low because its atoms are heavy, so these shares needn't show which atom is held most loosely.", "A separate calculation of its harmonic spectrum, by frozen waves, found no imaginary mode at its own wavevectors."]}, "run_times": {"this_property": ["Drawing of randomly displaced supercells: 2 s on 4 vCPUs (AMD EPYC).", "r²SCAN single point, 104 runs: from 7 s (48 atoms, 2×2×2 k-mesh) to 31 s (60 atoms, 16 k-points) on 16 vCPUs (AMD EPYC), summing to 25 min.", "r²SCAN single point, 18 runs (36 atoms): from 20 s (2×2×2 k-mesh) to 30 s (9 k-points) on 4 vCPUs (AMD EPYC), summing to 7.8 min.", "r²SCAN DFPT permittivity and Born charges with their ground state (12 atoms, 180 k-points, 8×8×8 k-mesh for the density and further k-points of its own for the field's response): 3.0 min on 16 vCPUs (AMD EPYC).", "phono3py and FourPhonon, phonon Boltzmann transport with three-phonon scattering and randomly sampled four-phonon processes, after a fit of force constants to given forces (12 atoms, 729 three-phonon q-points): 5.9 min on 16 vCPUs (AMD EPYC).", "Together these used 9.6 vCPU-hours."]}}